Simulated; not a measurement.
{"material": "Fe(110) on LaAlO₃(11−20) (rhombohedral perovskite structure)", "family": "metal films on oxides and halides", "design": {"metal": "Fe(110)", "substrate": "LaAlO3(11-20)"}, "interface": "Fe(110) on LaAlO₃(11−20) (rhombohedral perovskite structure)", "metal_structure": "bcc", "model": "A clean film on a clean face, at 0 K. It is strained to a common cell with at least six of its atoms to a layer, and never to a smaller one or a multiple of that, even where the two lattices match, so it usually meets the face at many different sites. The work of adhesion is the work to part them, or twice the metal's surface energy if that is less. The contact angle follows from it by the Young–Dupré equation.", "method": "r²SCAN+rVV10 with PAW at 450 eV, in the DFT code. The learned potential PET-MAD searched for the face's reconstruction and the film's placing, and DFT relaxed the lowest that it found, with the ceramic's lower half held and the film's outer layers rigid. There is no dipole correction. Each material's crystal and surface energy, and an insulator's band edges, were calculated once beforehand, and aren't among this design's timed runs.", "check_against_measurements": {"summary": "The work of adhesion was compared with published wetting, mostly read at second hand (Harding 1970, Ogino 1973, Li 1992, Gladkikh 2015, and others). Nearly all is of liquid drops, whose works were divided by 0.78, the median ratio of the liquids' measured tensions to the calculated surface energies. On 46 pairs, changes were 0.73 J/m² off, against 0.84 for predicting none, but changes of substrate alone were no better than predicting none, and Fe, Co and Ni on silica came out about 1 J/m² too low. So the least change is supported only for a change of metal. A single contact angle, fitted to all pairs, does better, at 0.60. Pairs that reacted in the laboratory were left out, though some are allowed here, such as Ti on MgO. The angle was not scored, and the height and the barrier are unchecked. Three pairs that were found later, on Y₂O₃ and BaTiO₃, were missed by 0.4 to 0.6 J/m², and leave those figures nearly as they are. Only 16 of the listed crystals were compared, so the rest are unchecked, as are films of Sb, Bi and compounds.", "properties": {"work of adhesion": {"bar": "missed, with an error in a change of 0.73 J/m² where at most 0.45 was allowed, and 73% of signs right where 80% were needed", "least_change_taken_as_resolved": "0.8 J/m²"}}, "failed": {"a work of adhesion's change between two substrates": "an error in a change of 0.68 J/m², against a bar of 0.45 and 0.60 for predicting no change"}}, "warnings": ["PET-MAD has no spin and distorts iron films, so this placing is little better than random. A defect left in the film can lower the work by about 0.25 J/m².", "The pair was screened for reactions by a potential with no spin, which can miss this metal's."], "caution": "Some of these results are doubtful; see the notes after them.", "work_of_adhesion_J_per_m2": 1.77, "work_to_part_J_per_m2": 1.77, "work_to_part_before_sides_relax_J_per_m2": 2.29, "work_to_part_by_PET_MAD_J_per_m2": 1.46, "given_back_as_sides_relax_J_per_m2": {"film": 0.04, "ceramic": 0.49}, "contact_angle_degrees": 112, "metal_surface_energy_J_per_m2": 2.84, "ceramic_surface_energy_mean_of_both_faces_J_per_m2": 1.86, "first_layer_above_highest_ceramic_atom_angstrom": 1.5, "first_layer_to_nearest_ceramic_atom": {"Fe–O": {"least_angstrom": 2.0, "mean_angstrom": 2.33, "film_atoms": 14, "film_atoms_near_the_least": 9, "near_means_within_angstrom": 0.35}, "Fe–La": {"least_angstrom": 2.95, "mean_angstrom": 3.35, "film_atoms": 14, "film_atoms_near_the_least": 7, "near_means_within_angstrom": 0.35}, "Fe–Al": {"least_angstrom": 2.87, "mean_angstrom": 3.38, "film_atoms": 14, "film_atoms_near_the_least": 6, "near_means_within_angstrom": 0.35}}, "in_the_top_angstrom_of_a_cell_of_the_bare_face": "3 O and 2 La", "area_angstrom2": 80.8, "film_principal_strains": [0.0488, -0.0446], "angle_as_laid_between_film_shortest_in_plane_bond_and_face_shortest_repeat_degrees": 25.2, "k_mesh": [3, 3, 1], "electron_barrier_with_HSE06_edges_eV": 1.33, "ceramic_HSE06_gap_on_its_mesh_eV": 5.29, "barrier_range_over_the_middle_atoms_eV": 0.3, "barrier_definition": "The bulk's HSE06 conduction edge, lined up on the electrostatic potential at the slab's middle atoms, less the slab's r²SCAN+rVV10 Fermi level. The range is the span of those atoms' line-ups. That span is between single sites of a thin, relaxed slab, and isn't the mean's error. In 173 test designs the innermost atoms alone moved the mean by at most about 0.25 eV.", "bulk_HSE06_and_r2SCAN_edges_seconds_on_16_CPUs": 36, "crystals": ["LaAlO₃ is indexed in R-3c, with a = 5.353 Å, c = 13.077 Å, as DFT relaxed it. It started from the Crystallography Open Database's entry 1521190, which PET-MAD relaxed first."], "structure_relaxed_by_PET_MAD": {"cell_angstrom": [[-7.55, -5.344, 0.0], [7.577, -5.344, 0.0], [0.0, 0.0, 28.402]], "elements": ["O", "O", "O", "O", "O", "O", "La", "La", "La", "La", "Al", "Al", "Al", "Al", "O", "O", "O", "O", "O", "O", "O", "O", "O", "O", "O", "O", "La", "La", "La", "La", "Al", "Al", "Al", "Al", "O", "O", "O", "O", "O", "O", "O", "O", "O", "O", "O", "O", "La", "La", "La", "La", "Al", "Al", "Al", "Al", "O", "O", "O", "O", "O", "O", "O", "O", "O", "O", "O", "O", "La", "La", "La", "La", "Al", "Al", "Al", "Al", "O", "O", "O", "O", "O", "O", "Fe", "Fe", "Fe", "Fe", "Fe", "Fe", "Fe", "Fe", "Fe", "Fe", "Fe", "Fe", "Fe", "Fe", "Fe", "Fe", "Fe", "Fe", "Fe", "Fe", "Fe", "Fe", "Fe", "Fe", "Fe", "Fe", "Fe", "Fe", "Fe", "Fe", "Fe", "Fe", "Fe", "Fe", "Fe", "Fe", "Fe", "Fe", "Fe", "Fe", "Fe", "Fe", "Fe", "Fe", "Fe", "Fe", "Fe", "Fe", "Fe", "Fe", "Fe", "Fe", "Fe", "Fe", "Fe", "Fe"], "positions_angstrom": [[-3.793, -3.673, 5.5], [3.771, -3.673, 5.5], [0.038, -7.019, 5.5], [0.024, -1.675, 5.5], [5.686, -5.346, 6.412], [-1.878, -5.346, 6.412], [-1.884, -2.674, 6.418], [-1.871, -8.017, 6.418], [1.911, -8.018, 6.457], [1.898, -2.674, 6.457], [-0.005, -5.563, 6.594], [-0.018, -0.22, 6.594], [-3.751, -5.128, 6.594], [3.813, -5.128, 6.594], [-5.66, -5.345, 6.539], [1.904, -5.345, 6.539], [3.851, -6.776, 7.615], [-3.713, -6.776, 7.615], [-0.043, -3.914, 7.616], [-0.029, -9.258, 7.616], [-0.064, -1.2, 8.091], [-0.05, -6.543, 8.091], [-3.705, -4.147, 8.091], [3.859, -4.147, 8.091], [1.911, -8.016, 9.063], [1.898, -2.672, 9.063], [-5.66, -5.345, 9.209], [1.904, -5.345, 9.209], [-1.877, -5.345, 9.22], [5.687, -5.345, 9.22], [3.789, -8.01, 9.187], [3.776, -2.667, 9.187], [0.019, -2.679, 9.187], [0.033, -8.022, 9.187], [-1.884, -2.672, 9.292], [-1.871, -8.016, 9.292], [0.13, -9.426, 10.464], [0.116, -4.082, 10.464], [3.693, -6.605, 10.464], [-3.871, -6.605, 10.464], [0.123, -6.754, 10.614], [0.109, -1.411, 10.614], [-3.878, -3.933, 10.614], [3.686, -3.933, 10.614], [5.684, -5.361, 11.762], [-1.875, -5.331, 11.779], [-1.855, -2.671, 11.851], [-1.894, -8.011, 11.808], [1.906, -8.021, 11.816], [1.895, -2.663, 11.866], [0.03, -5.338, 11.871], [-7.549, -5.34, 11.874], [-3.789, -5.351, 11.873], [3.799, -5.346, 11.871], [-5.674, -5.344, 12.008], [1.919, -5.349, 12.008], [3.889, -6.733, 13.133], [-3.648, -6.81, 13.075], [-0.028, -3.927, 13.111], [-0.146, -9.241, 13.089], [-3.742, -4.146, 13.367], [3.915, -4.111, 13.429], [-0.058, -1.221, 13.399], [-0.071, -6.564, 13.383], [1.906, -7.995, 14.31], [1.903, -2.699, 14.386], [-5.697, -5.337, 14.59], [1.929, -5.354, 14.525], [-1.884, -5.342, 14.505], [5.721, -5.329, 14.568], [3.81, -8.009, 14.439], [-3.76, -7.951, 14.584], [0.004, -2.725, 14.566], [0.013, -8.034, 14.492], [-1.886, -2.734, 14.5], [-1.868, -7.945, 14.841], [0.139, -9.394, 15.676], [0.037, -4.3, 15.761], [3.722, -6.897, 15.896], [-3.848, -6.391, 15.623], [-7.717, -11.087, 17.167], [-6.251, -9.117, 17.226], [-4.502, -7.267, 17.235], [-10.685, -10.694, 17.183], [-5.012, -11.485, 17.29], [-3.586, -9.539, 17.245], [-1.861, -7.666, 17.109], [-4.064, -13.765, 17.196], [-2.494, -11.804, 17.258], [-0.699, -9.976, 17.274], [-6.809, -13.434, 17.205], [-8.754, -8.826, 17.223], [0.238, -12.195, 17.242], [1.9, -10.371, 17.482], [-9.258, -11.499, 18.959], [-7.613, -9.591, 19.055], [-6.011, -7.654, 19.022], [-4.313, -5.806, 19.088], [-6.566, -11.889, 19.01], [-4.992, -9.935, 19.037], [-3.257, -8.071, 19.016], [-5.459, -14.113, 19.076], [-3.823, -12.266, 19.108], [-2.215, -10.356, 19.037], [-0.686, -8.41, 19.016], [-2.77, -14.546, 18.989], [-1.183, -12.643, 19.022], [0.361, -10.727, 19.118], [-7.818, -10.963, 20.883], [-6.202, -9.055, 20.883], [-4.586, -7.146, 20.883], [-10.52, -10.581, 20.883], [-5.115, -11.345, 20.883], [-3.499, -9.436, 20.883], [-1.883, -7.528, 20.883], [-4.029, -13.635, 20.883], [-2.413, -11.726, 20.883], [-0.797, -9.818, 20.883], [-6.731, -13.253, 20.883], [-8.904, -8.673, 20.883], [0.289, -12.108, 20.883], [1.905, -10.2, 20.883], [-9.169, -10.772, 22.902], [-7.553, -8.864, 22.902], [-5.937, -6.955, 22.902], [-4.321, -5.047, 22.902], [-6.466, -11.154, 22.902], [-4.85, -9.246, 22.902], [-3.234, -7.337, 22.902], [-5.38, -13.444, 22.902], [-3.764, -11.536, 22.902], [-2.148, -9.627, 22.902], [-0.532, -7.719, 22.902], [-2.678, -13.826, 22.902], [-1.062, -11.917, 22.902], [0.554, -10.009, 22.902]]}, "structure_relaxed_by_DFT": {"cell_angstrom": [[-7.55, -5.344, 0.0], [7.577, -5.344, 0.0], [0.0, 0.0, 28.402]], "elements": ["O", "O", "O", "O", "O", "O", "La", "La", "La", "La", "Al", "Al", "Al", "Al", "O", "O", "O", "O", "O", "O", "O", "O", "O", "O", "O", "O", "La", "La", "La", "La", "Al", "Al", "Al", "Al", "O", "O", "O", "O", "O", "O", "O", "O", "O", "O", "O", "O", "La", "La", "La", "La", "Al", "Al", "Al", "Al", "O", "O", "O", "O", "O", "O", "O", "O", "O", "O", "O", "O", "La", "La", "La", "La", "Al", "Al", "Al", "Al", "O", "O", "O", "O", "O", "O", "Fe", "Fe", "Fe", "Fe", "Fe", "Fe", "Fe", "Fe", "Fe", "Fe", "Fe", "Fe", "Fe", "Fe", "Fe", "Fe", "Fe", "Fe", "Fe", "Fe", "Fe", "Fe", "Fe", "Fe", "Fe", "Fe", "Fe", "Fe", "Fe", "Fe", "Fe", "Fe", "Fe", "Fe", "Fe", "Fe", "Fe", "Fe", "Fe", "Fe", "Fe", "Fe", "Fe", "Fe", "Fe", "Fe", "Fe", "Fe", "Fe", "Fe", "Fe", "Fe", "Fe", "Fe", "Fe", "Fe"], "positions_angstrom": [[-3.793, -3.673, 5.5], [3.771, -3.673, 5.5], [0.038, -7.019, 5.5], [0.024, -1.675, 5.5], [5.686, -5.346, 6.412], [-1.878, -5.346, 6.412], [-1.884, -2.674, 6.418], [-1.871, -8.017, 6.418], [1.911, -8.018, 6.457], [1.898, -2.674, 6.457], [-0.005, -5.563, 6.594], [-0.018, -0.22, 6.594], [-3.751, -5.128, 6.594], [3.813, -5.128, 6.594], [-5.66, -5.345, 6.539], [1.904, -5.345, 6.539], [3.851, -6.776, 7.615], [-3.713, -6.776, 7.615], [-0.043, -3.914, 7.616], [-0.029, -9.258, 7.616], [-0.064, -1.2, 8.091], [-0.05, -6.543, 8.091], [-3.705, -4.147, 8.091], [3.859, -4.147, 8.091], [1.911, -8.016, 9.063], [1.898, -2.672, 9.063], [-5.66, -5.345, 9.209], [1.904, -5.345, 9.209], [-1.877, -5.345, 9.22], [5.687, -5.345, 9.22], [3.789, -8.01, 9.187], [3.776, -2.667, 9.187], [0.019, -2.679, 9.187], [0.033, -8.022, 9.187], [-1.884, -2.672, 9.292], [-1.871, -8.016, 9.292], [0.13, -9.426, 10.464], [0.116, -4.082, 10.464], [3.693, -6.605, 10.464], [-3.871, -6.605, 10.464], [0.123, -6.754, 10.614], [0.109, -1.411, 10.614], [-3.878, -3.933, 10.614], [3.686, -3.933, 10.614], [5.687, -5.349, 11.758], [-1.877, -5.339, 11.759], [-1.881, -2.671, 11.866], [-1.875, -8.014, 11.853], [1.912, -8.018, 11.855], [1.9, -2.669, 11.866], [0.032, -5.344, 11.868], [-7.537, -5.344, 11.883], [-3.786, -5.344, 11.875], [3.784, -5.342, 11.878], [-5.664, -5.34, 11.991], [1.911, -5.346, 11.98], [3.876, -6.754, 13.098], [-3.684, -6.796, 13.057], [-0.04, -3.914, 13.065], [-0.083, -9.254, 13.085], [-3.725, -4.124, 13.377], [3.863, -4.123, 13.408], [-0.044, -1.208, 13.415], [-0.046, -6.57, 13.368], [1.912, -8.005, 14.35], [1.894, -2.677, 14.393], [-5.645, -5.326, 14.583], [1.895, -5.368, 14.552], [-1.876, -5.346, 14.524], [5.693, -5.336, 14.554], [3.821, -7.948, 14.491], [-3.756, -7.932, 14.52], [0.001, -2.768, 14.502], [0.01, -8.075, 14.498], [-1.875, -2.68, 14.5], [-1.87, -8.0, 14.631], [0.115, -9.418, 15.764], [0.009, -4.2, 15.727], [3.744, -6.664, 15.837], [-3.778, -6.472, 15.669], [-7.843, -11.14, 17.29], [-6.235, -9.211, 17.334], [-4.746, -7.276, 17.28], [-10.646, -10.694, 17.335], [-5.162, -11.511, 17.418], [-3.592, -9.568, 17.381], [-1.983, -7.66, 17.164], [-4.098, -13.808, 17.322], [-2.434, -11.885, 17.378], [-0.912, -9.973, 17.385], [-6.79, -13.368, 17.268], [-8.959, -8.841, 17.267], [0.217, -12.218, 17.428], [1.798, -10.296, 17.502], [-9.239, -10.913, 19.347], [-7.628, -9.004, 19.362], [-5.999, -7.097, 19.391], [-4.38, -5.184, 19.402], [-6.555, -11.296, 19.377], [-4.932, -9.387, 19.386], [-3.303, -7.478, 19.324], [-5.469, -13.579, 19.365], [-3.834, -11.685, 19.404], [-2.242, -9.769, 19.392], [-0.637, -7.848, 19.322], [-2.741, -13.977, 19.351], [-1.136, -12.061, 19.403], [0.452, -10.139, 19.42], [-7.896, -11.104, 21.423], [-6.28, -9.195, 21.423], [-4.664, -7.287, 21.423], [-10.599, -10.722, 21.423], [-5.194, -11.485, 21.423], [-3.578, -9.577, 21.423], [-1.962, -7.668, 21.423], [-4.108, -13.775, 21.423], [-2.492, -11.867, 21.423], [-0.876, -9.958, 21.423], [-6.81, -13.394, 21.423], [-8.983, -8.813, 21.423], [0.21, -12.249, 21.423], [1.826, -10.34, 21.423], [-9.248, -10.913, 23.441], [-7.632, -9.004, 23.441], [-6.016, -7.096, 23.441], [-4.4, -5.187, 23.441], [-6.545, -11.294, 23.441], [-4.929, -9.386, 23.441], [-3.313, -7.478, 23.441], [-5.459, -13.584, 23.441], [-3.843, -11.676, 23.441], [-2.227, -9.768, 23.441], [-0.611, -7.859, 23.441], [-2.757, -13.966, 23.441], [-1.141, -12.058, 23.441], [0.475, -10.149, 23.441]]}, "notes_on_the_results": {"warnings": ["The ceramic's top, from which the height is taken, is at its highest O, and 0.26 Å above the bare face's. Of the atoms in its outer 1 Å, 3 of 6 O have risen by 0.15 to 0.26 Å, 1 of 6 O has sunk by 0.16 Å and 2 of 4 La have sunk by 0.11 to 0.14 Å. The rest have kept their heights within 0.1 Å."]}, "run_times": ["search of a film's placings with PET-MAD (136 atoms): 168 s on 16 vCPUs (AMD EPYC).", "r²SCAN+rVV10 relaxation of a slab (136 atoms): 2,095 s on 60 vCPUs (Intel Xeon).", "r²SCAN+rVV10 relaxation of a slab, 5 runs (56 to 80 atoms): 34 to 876 s each on 16 vCPUs (AMD EPYC, Intel Xeon).", "r²SCAN+rVV10 levels of a slab (136 atoms): 152 s on 60 vCPUs (Intel Xeon)."]}